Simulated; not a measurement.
{"formula": "Sn2TaNbS4", "space_group": "P-6m2", "property": "surface energy and work function", "of": {"face": "(0 0 0 1)", "terminations": ["S, with Ta at 1.55 Å beneath it as cut", "Sn, with S at 2.79 Å beneath it as cut"]}, "method": {"name": "r²SCAN on a slab", "program": "dft", "known_error": "In our r²SCAN tests, work functions were 0.2 eV too low on average and up to 0.7 (37 faces of 16 crystals), and five elements' mean surface energies within 21% of measurement; compounds' are untested."}, "notes": ["The surface stress is rough: in our test on one face of a metal, it went from 0.8 to 1.9 N/m with the mesh and the thickness.", "The cut breaks 10.4 Sn–S (2.85 Å) bonds per nm², for the two new faces together.", "The slab's two sides differ, so its energy and stress are their means, and any pair of numbers is in the order of the terminations.", "The slab is bare and stoichiometric. A learned potential (PET-OMat) chose its cut and starting positions, from which r²SCAN relaxed it, with its middle held. A reconstruction may have been missed, and no other thickness was tried.", "The values leave out spin–orbit coupling."], "caution": "Some of these results are doubtful; see the notes after them.", "values": {"mean_surface_energy_J_per_m2": 0.37, "work_function_eV": [5.87, 3.23], "mean_tensile_surface_stress_averaged_over_directions_N_per_m": -0.6, "outer_atoms_move_out_from_slab_middle_A": [{"S": -0.04}, {"Sn": -0.18}]}, "structure": {"cell": {"a": 3.337, "c": 17.469}, "sites": [["Sn", "2g", 0, 0, 0.2515], ["Ta", "1c", "1/3", "2/3", 0], ["Nb", "1f", "2/3", "1/3", 0.5], ["S", "2g", 0, 0, 0.0885], ["S", "2g", 0, 0, 0.4111]], "relaxed_in": "r²SCAN", "starting_structure": "a calculated one from the Open Quantum Materials Database", "slab": {"atoms": 8, "thickness_A": 17.5, "surface_cell": {"a": 3.34, "b": 3.34, "gamma": 120.0}}}, "ground_state": {"method": "r²SCAN", "program": "dft", "energy_above_hull_meV_per_atom": 1, "magnetic_order": "none"}, "notes_on_the_results": {"notes": ["The atoms of so soft a crystal can stay where the learned potential left them, with forces under the limit, so the outer atoms' moves are unsure."]}, "run_times": {"this_property": ["The learned potential PET-OMat, first guess at the structure, which DFT may not use (8 atoms): 6 s on 4 vCPUs (Intel Xeon).", "The learned potential PET-OMat, screening and relaxations of candidate slabs, 3 runs (at most 112 atoms): from 55 s (1 face) to 5.6 min (13 faces) on 16 vCPUs (AMD EPYC), summing to 8.2 min.", "r²SCAN relaxation in a fixed cell (8 atoms, 121 k-points, cell with vacuum, 4 steps): 20 s on 4 vCPUs (Intel Xeon).", "r²SCAN relaxation in a fixed cell, 3 runs (cell with vacuum): from 70 s (32 atoms, 33 k-points, 6 steps) to 4.0 min (64 atoms, 18 k-points, 7 steps) on 16 vCPUs (Intel Xeon), summing to 7.6 min.", "r²SCAN single point, 4 runs (8 atoms): from 19 s (289 k-points, cell with vacuum) to 3.1 min (1,564 k-points) on 4 vCPUs (Intel Xeon), summing to 6.0 min.", "r²SCAN single point, 4 runs: from 65 s (32 atoms, 68 k-points, cell with vacuum) to 3.6 min (64 atoms, 36 k-points, cell with vacuum) on 16 vCPUs (Intel Xeon), summing to 9.3 min.", "Together these used 7.1 vCPU-hours.", "These runs were for 4 cuts of its faces together."]}}